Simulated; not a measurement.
{"layers_of": "NH2", "formula": "H2N", "series": "Only the coverage changes.", "face": "Mo₅Si₃(110)", "about": "Part of a network of reactions for the thermal atomic layer deposition of Mo5Si3 on itself. The slab was cut from the crystal at rev-vdW-DF2's lattice (a = 9.661, c = 4.905 Å), and is 6.8 Å thick, with its lowest 39% of atoms held and Si outermost. In rev-vdW-DF2 it had the lowest surface energy of 18 endings of 3 low-index faces that aren't polar, each in its smallest cell, at chemical potentials midway between those of the film's equilibria with its two neighbouring solids. In rev-vdW-DF2's tests of this slab with Cl, CO and an adatom, a finer k-mesh than the energies' moved an energy of adsorption by up to 0.01 eV (0.7%), a wider cell (where the site was the same) by 0.010 eV (0.5%), and more held layers by 0.11 eV (5.8%), where the percentages are of those energies' mean size.", "method": "Plane-wave PAW DFT in our DFT code. rev-vdW-DF2 made the structures and vibrations, from starts that learned potentials proposed, and r²SCAN+rVV10, optB88-vdW and RPBE are single points on those structures. optB88-vdW is close kin to rev-vdW-DF2, so their agreement shows little. RPBE has no dispersion, so it binds large fragments too weakly, to the slab and to each other. A star marks what is adsorbed. Energies are electronic, with no zero-point energy unless they say so. PET-MAD ran with D3 dispersion. The slab is Mo30Si24, with its lowest 21 atoms held, in a cell of 1.01 nm² by 22.5 Å, with a dipole correction. Its k-mesh is 2×2 shifted for structures and 3×3 for energies, which are extrapolated from a Gaussian smearing of 0.2 eV. Each energy had a search for lower electronic states. rev-vdW-DF2's also tested for a magnet, and the other methods have spin only where it found one. Each layer is the lowest that was found with every copy whole and touching the slab, and with no atom of the slab over about 1.8 Å from its site. It has to repeat with the cell, so an order that doesn't fit is missed. Copies may not come within bonding distance, of about 1.25 single bonds, except by metal, Si or B atoms, or as bare P. Nothing here tests a layer against breaking up, or against a compound of the film.", "known_errors": ["Against 9 binding energies of H, O and small molecules on Ru, Rh and Ir, derived from measurements, the mean absolute error was 0.33 eV (29% of the mean size) in rev-vdW-DF2, 0.49 (43%) in r²SCAN+rVV10, 0.33 (29%) in optB88-vdW and 0.29 (25%) in RPBE. In rev-vdW-DF2, all of them were too strong. RPBE's error is mostly that of NH₃ and two alkanes, which it binds too weakly or not at all. In rev-vdW-DF2, 7 differences between them of over 0.2 eV (0.61 on average) were 25% off, and 100% had the right sign. So rev-vdW-DF2 missed our pass mark (0.2 eV and 25%, with differences under 50% off and 85% right in sign). Trends between faces are barely tested. No measured case had a halogen, a precursor or a large ligand, or was on Mo or a compound.", "Against the 7 densest layers seen in vacuum on Ru and Rh, the mean absolute error was 0.10 of a layer (17% of the mean size) in rev-vdW-DF2, 0.14 (23%) in r²SCAN+rVV10, 0.10 (17%) in optB88-vdW and 0.08 (14%) in RPBE. Ours end where one more molecule binds by under 30 kT, partly at assumed temperatures, and Cl's and Br's were 56% and 31% too dense in rev-vdW-DF2, though slow sticking may limit the measured ones. Against 2 measured falls of binding with coverage on Ru, the mean absolute error was 0.18 eV (41% of the mean size) in rev-vdW-DF2, 0.15 (34%) in r²SCAN+rVV10, 0.18 (40%) in optB88-vdW and 0.07 (16%) in RPBE. So rev-vdW-DF2 met our pass mark (20% in the layers, and 0.2 eV and 50% in the falls). No measured case was of a large ligand, or on Mo or a compound.", "For 42 random fragments and faces, a search twice as long from another seed differed by 0.010 eV a copy on average over 216 counts (4% of their mean change with coverage), and 0.24 at worst, where no atom of the slab had moved by over 0.8 Å. Where one had, it was 0.037 eV a copy on average over 69 counts (11% of their mean change with coverage), and 0.23 at worst.", "In 54 random cases with no spin in the narrower cells, VASP's r²SCAN+rVV10 gave the changes in a copy's mean energy with coverage within 0.011 eV of this program's on average (2.4% of their mean size), and 0.05 eV at worst."], "search": "At each count the learned potential PET-MAD began 64 to 112 relaxations, of ordered and random arrangements and of changes to the lowest. Another learned potential also ranked the lowest, with short anneals. DFT relaxed up to 4 of each count, and a lower one may exist.", "reaction": "NH3(g) → NH2* + 0.5 H2(g)", "how_to_read": "A further copy's energy is the mean for those added since the row before. Structures have z from the clean slab's highest atom. Distances between copies leave out H. Only the last listed copy vibrates, with everything else still, and it needn't be a typical one.", "clean_face_in_rev-vdW-DF2": {"sides_Å": [[10.04, 0.0], [-0.74, 10.01]], "repeats_of_its_smallest_cell": 3, "work_function_eV": 4.92, "highest_atoms_Å": "Mo 1.76 9.10 -2.03; Mo 5.35 5.76 -2.03; Mo 8.95 2.43 -2.03; Mo 5.74 2.58 -2.03; Mo 8.59 9.25 -2.03; Mo 2.15 5.92 -2.03; Si 4.12 0.83 -0.90; Si 6.97 7.51 -0.90; Si 0.53 4.17 -0.90; Mo 3.24 3.49 -1.02; Mo 6.84 0.16 -1.02; Mo -0.35 6.83 -1.02; Mo 1.40 1.51 -1.02; Mo 4.26 8.19 -1.02; Mo 7.85 4.85 -1.02; Si 0.16 9.18 0.00; Si 3.75 5.84 0.00; Si 7.34 2.50 0.00; Si 1.95 7.51 0.00; Si 5.55 4.17 0.00; Si 9.14 0.83 0.00"}, "layers": [{"copies": 1, "per_nm²": 1.0, "each_further_copy_eV": {"rev-vdW-DF2": -1.24, "r²SCAN+rVV10": -1.29, "optB88-vdW": -1.27, "RPBE": -0.76, "range": "0.53 eV, 46% of their mean size (0.05 eV without RPBE)", "signs": "agree"}, "in_rev-vdW-DF2": {"copies_by_their_bonds": {"N to 2 Mo": 1}, "bonds_to_the_slab_Å": {"N–Mo": "2.15"}, "mean_bader_charge_e": -0.44, "work_function_eV": 4.53, "largest_move_of_a_slab_atom_Å": 0.16, "the_last_copy's_wavenumbers_cm-1": "197 349 511 706 724 751 1524 3357 3434", "structure_Å": "N -1.27 5.84 0.84; H -0.66 5.28 1.44; H -1.88 6.40 1.44"}}, {"copies": 4, "per_nm²": 4.0, "each_further_copy_eV": {"rev-vdW-DF2": -0.91, "r²SCAN+rVV10": -0.95, "optB88-vdW": -0.95, "RPBE": -0.47, "range": "0.48 eV, 59% of their mean size (0.04 eV without RPBE)", "signs": "agree"}, "mean_of_all_copies_eV": {"rev-vdW-DF2": -0.99, "r²SCAN+rVV10": -1.04, "optB88-vdW": -1.03, "RPBE": -0.54}, "in_rev-vdW-DF2": {"copies_by_their_bonds": {"N to 2 Mo": 3, "N to 1 Si": 1}, "bonds_to_the_slab_Å": {"N–Mo": "2.15 to 2.16", "N–Si": "1.75"}, "to_the_nearest_other_copy_Å": "3.75 to 4.88", "mean_bader_charge_e": -0.54, "work_function_eV": 3.52, "largest_move_of_a_slab_atom_Å": 0.17, "the_last_copy_is_bonded": "N to 2 Mo", "the_last_copy's_wavenumbers_cm-1": "203 345 501 696 717 720 1514 3357 3435", "structure_Å": "N 5.18 9.14 0.83; H 5.78 8.57 1.42; H 4.58 9.71 1.44; N 8.77 5.84 0.84; H 9.38 5.28 1.44; H 8.16 6.40 1.44; N 3.75 5.84 1.88; H 3.82 4.99 2.44; H 3.65 6.69 2.44; N 2.32 2.54 0.83; H 1.71 3.11 1.42; H 2.92 1.97 1.44"}}, {"copies": 6, "per_nm²": 6.0, "each_further_copy_eV": {"rev-vdW-DF2": -0.48, "r²SCAN+rVV10": -0.5, "optB88-vdW": -0.52, "RPBE": -0.11, "range": "0.41 eV, 102% of their mean size (0.04 eV without RPBE)", "signs": "agree"}, "mean_of_all_copies_eV": {"rev-vdW-DF2": -0.82, "r²SCAN+rVV10": -0.86, "optB88-vdW": -0.86, "RPBE": -0.4}, "in_rev-vdW-DF2": {"copies_by_their_bonds": {"N to 1 Si": 3, "N to 2 Mo": 3}, "bonds_to_the_slab_Å": {"N–Mo": "2.17", "N–Si": "1.75"}, "to_the_nearest_other_copy_Å": "3.76", "mean_bader_charge_e": -0.62, "work_function_eV": 3.13, "largest_move_of_a_slab_atom_Å": 0.17, "the_last_copy_is_bonded": "N to 2 Mo", "the_last_copy's_wavenumbers_cm-1": "199 336 491 694 711 714 1513 3347 3426", "structure_Å": "N 0.21 9.18 1.91; H 0.16 8.32 2.44; H -0.05 10.01 2.45; N 7.40 2.51 1.91; H 7.36 1.64 2.44; H 7.15 3.34 2.45; N 3.81 5.84 1.91; H 3.74 4.98 2.44; H 3.54 6.67 2.44; N 2.32 2.50 0.81; H 1.71 3.06 1.41; H 2.91 1.92 1.41; N 8.77 5.84 0.81; H 8.16 6.40 1.41; H 9.35 5.26 1.41; N 5.17 9.18 0.81; H 4.56 9.74 1.41; H 5.76 8.59 1.41"}}, {"copies": 8, "per_nm²": 8.0, "each_further_copy_eV": {"rev-vdW-DF2": -0.07, "r²SCAN+rVV10": -0.12, "optB88-vdW": -0.09, "RPBE": 0.52, "range": "0.64 eV, 320% of their mean size (0.05 eV without RPBE)", "signs": "differ, but only by RPBE's"}, "mean_of_all_copies_eV": {"rev-vdW-DF2": -0.63, "r²SCAN+rVV10": -0.67, "optB88-vdW": -0.67, "RPBE": -0.17}, "in_rev-vdW-DF2": {"copies_by_their_bonds": {"N to 1 Si": 4, "N to 2 Mo": 3, "N to 1 Mo and 1 Si": 1}, "bonds_to_the_slab_Å": {"N–Mo": "2.12 to 2.26", "N–Si": "1.77 to 1.80"}, "to_the_nearest_other_copy_Å": "2.67 to 3.67", "mean_bader_charge_e": -0.64, "work_function_eV": 3.07, "largest_move_of_a_slab_atom_Å": 0.28, "the_last_copy_is_bonded": "N to 1 Si", "the_last_copy's_wavenumbers_cm-1": "131 264 405 531 625 858 1501 3311 3453", "structure_Å": "N -0.15 9.15 1.88; H -1.03 8.73 2.21; H 0.63 8.66 2.35; N 5.09 9.16 0.81; H 5.69 8.61 1.43; H 4.46 9.72 1.38; N 1.98 7.24 1.91; H 1.32 6.59 2.33; H 2.91 7.09 2.30; N 0.08 1.62 1.06; H 0.42 1.01 1.82; H -0.27 2.53 1.39; N 5.54 4.60 1.89; H 4.64 4.77 2.33; H 6.26 5.22 2.28; N 8.76 5.80 0.79; H 9.33 5.22 1.41; H 8.17 6.40 1.38; N 2.65 2.49 0.82; H 3.33 1.90 1.30; H 2.12 3.00 1.53; N 7.31 2.34 1.89; H 7.16 1.39 2.25; H 6.72 3.01 2.39"}}, {"copies": 10, "per_nm²": 9.9, "mean_of_all_copies_eV": {"rev-vdW-DF2": -0.46, "r²SCAN+rVV10": -0.49, "optB88-vdW": -0.5, "RPBE": 0.04}, "in_rev-vdW-DF2": {"copies_by_their_bonds": {"N to 1 Si": 5, "N to 2 Mo": 3, "N to 1 Mo and 1 Si": 2}, "bonds_to_the_slab_Å": {"N–Mo": "2.12 to 2.27", "N–Si": "1.78 to 1.84"}, "to_the_nearest_other_copy_Å": "2.67 to 2.96", "mean_bader_charge_e": -0.66, "work_function_eV": 2.88, "largest_move_of_a_slab_atom_Å": 0.83, "the_last_copy_is_bonded": "N to 1 Si", "the_last_copy's_wavenumbers_cm-1": "122 330 445 478 550 780 1484 3371 3488", "structure_Å": "N 8.86 5.91 0.81; H 8.37 6.55 1.45; H 9.51 5.37 1.38; N 2.41 2.68 0.80; H 1.94 3.35 1.41; H 3.08 2.16 1.39; N 5.09 9.02 0.77; H 4.53 9.64 1.37; H 5.64 8.39 1.36; N 6.04 1.67 2.04; H 6.48 0.90 2.55; H 5.96 2.49 2.66; N -1.36 8.65 1.99; H -2.37 8.61 1.84; H -1.20 9.34 2.73; N 3.12 5.38 1.85; H 2.09 5.40 1.91; H 3.41 6.11 2.51; N 1.44 0.21 1.03; H 1.06 0.76 1.80; H 2.35 -0.18 1.33; N 8.06 3.36 0.94; H 7.73 3.84 1.79; H 9.02 3.03 1.07; N 5.73 4.54 1.84; H 4.82 4.53 2.31; H 6.18 5.45 2.02; N 2.02 8.01 1.83; H 1.32 7.70 2.50; H 2.95 8.01 2.24"}}, {"copies": 12, "per_nm²": 11.9, "mean_of_all_copies_eV": {"rev-vdW-DF2": -0.35, "r²SCAN+rVV10": -0.38, "optB88-vdW": -0.39, "RPBE": 0.19}, "in_rev-vdW-DF2": {"copies_by_their_bonds": {"N to 1 Si": 6, "N to 2 Mo": 3, "N to 1 Mo and 1 Si": 3}, "bonds_to_the_slab_Å": {"N–Mo": "2.12 to 2.25", "N–Si": "1.79 to 1.85"}, "to_the_nearest_other_copy_Å": "2.58 to 2.78", "mean_bader_charge_e": -0.67, "work_function_eV": 2.66, "largest_move_of_a_slab_atom_Å": 0.83, "the_last_copy_is_bonded": "N to 1 Si", "the_last_copy's_wavenumbers_cm-1": "213 343 428 448 658 824 1509 3338 3421", "structure_Å": "N 8.74 5.93 0.76; H 8.14 6.54 1.31; H 9.37 5.41 1.38; N 2.29 2.58 0.74; H 1.77 3.27 1.30; H 2.92 2.06 1.36; N 5.09 9.25 0.76; H 4.48 9.88 1.28; H 5.71 8.75 1.41; N 6.20 1.67 2.11; H 6.42 0.73 2.44; H 6.40 2.34 2.85; N -1.18 8.44 2.03; H -0.88 7.61 2.54; H -1.26 9.25 2.64; N 2.34 5.06 1.98; H 2.19 5.92 2.51; H 2.87 4.40 2.56; N 1.52 0.09 0.86; H 1.25 0.55 1.73; H 2.50 -0.18 0.92; N 4.41 6.72 0.88; H 4.15 7.18 1.76; H 5.40 6.47 0.89; N 7.90 3.49 0.91; H 7.47 4.00 1.69; H 8.88 3.27 1.12; N 5.48 4.26 1.90; H 4.95 3.50 2.34; H 5.13 5.14 2.29; N 9.29 1.18 1.85; H 8.45 1.33 2.40; H 9.94 1.95 2.06; N 2.04 7.81 1.87; H 1.18 8.01 2.38; H 2.72 8.54 2.10"}}, {"copies": 14, "per_nm²": 13.9, "mean_of_all_copies_eV": {"rev-vdW-DF2": -0.18, "r²SCAN+rVV10": -0.21, "optB88-vdW": -0.22, "RPBE": 0.39}, "in_rev-vdW-DF2": {"copies_by_their_bonds": {"N to 1 Mo and 1 Si": 6, "N to 1 Si": 5, "N to 1 Mo": 1, "N to 2 Mo": 1, "N to 2 Si": 1}, "bonds_to_the_slab_Å": {"N–Mo": "2.08 to 2.35", "N–Si": "1.77 to 1.97"}, "to_the_nearest_other_copy_Å": "2.51 to 2.88", "mean_bader_charge_e": -0.71, "work_function_eV": 2.51, "largest_move_of_a_slab_atom_Å": 1.77, "the_last_copy_is_bonded": "N to 1 Mo and 1 Si", "the_last_copy's_wavenumbers_cm-1": "296 416 487 555 902 986 1503 3262 3399", "structure_Å": "N 1.58 6.90 1.83; H 2.27 7.20 2.52; H 0.67 7.26 2.14; N 3.51 3.03 1.22; H 2.56 3.28 1.55; H 3.62 2.02 1.36; N 4.15 8.39 1.38; H 4.63 9.23 1.71; H 3.25 8.43 1.85; N 8.83 6.08 0.74; H 9.42 5.44 1.28; H 8.27 6.66 1.36; N 3.84 5.47 1.70; H 4.18 6.39 2.06; H 2.90 5.32 2.09; N -0.68 8.75 2.03; H -1.10 7.88 2.34; H -0.07 9.10 2.77; N 7.89 3.52 0.90; H 7.91 3.95 1.83; H 8.82 3.17 0.68; N 5.42 3.89 3.40; H 4.85 4.37 4.10; H 5.64 2.95 3.74; N 0.74 4.06 1.07; H 1.05 4.89 1.59; H 0.46 3.26 1.65; N 6.70 8.46 0.54; H 5.93 8.18 1.17; H 7.53 8.73 1.08; N 6.35 1.05 1.13; H 7.04 0.82 1.86; H 5.40 0.84 1.47; N 1.79 0.39 0.90; H 1.41 0.92 1.69; H 2.76 0.09 1.06; N 9.26 1.30 1.75; H 9.31 0.43 2.28; H 8.60 1.94 2.18; N 6.28 5.43 1.12; H 6.88 5.55 1.95; H 5.84 6.35 1.00"}}, {"copies": 15, "per_nm²": 14.9, "mean_of_all_copies_eV": {"rev-vdW-DF2": -0.03, "r²SCAN+rVV10": -0.06, "optB88-vdW": -0.06, "RPBE": 0.57}, "in_rev-vdW-DF2": {"copies_by_their_bonds": {"N to 1 Si": 6, "N to 1 Mo and 1 Si": 5, "N to 2 Mo and 1 Si": 2, "N to 2 Mo": 1, "N to 1 Mo": 1}, "bonds_to_the_slab_Å": {"N–Mo": "2.14 to 2.46", "N–Si": "1.82 to 1.91"}, "to_the_nearest_other_copy_Å": "2.61 to 2.95", "mean_bader_charge_e": -0.69, "work_function_eV": 2.46, "largest_move_of_a_slab_atom_Å": 0.48, "the_last_copy_is_bonded": "N to 1 Mo and 1 Si", "the_last_copy's_wavenumbers_cm-1": "379 482 546 714 859 1027 1480 3178 3454", "structure_Å": "N 1.77 2.99 0.67; H 1.21 3.80 0.99; H 2.20 2.58 1.51; N 2.31 8.15 1.79; H 1.50 8.56 2.27; H 2.59 7.32 2.33; N -0.72 8.47 2.01; H -0.33 7.63 2.44; H -0.84 9.20 2.71; N 9.52 1.33 2.01; H 8.94 1.02 2.78; H 9.88 2.27 2.19; N 4.86 0.13 0.41; H 4.36 -0.55 1.01; H 5.51 0.65 1.03; N 4.36 3.19 0.92; H 3.85 3.64 1.70; H 4.54 2.20 1.07; N 6.98 9.70 0.99; H 6.43 10.12 1.76; H 7.33 8.79 1.28; N 4.76 7.32 0.99; H 4.36 7.88 1.75; H 5.76 7.20 1.14; N 8.37 3.78 0.88; H 8.06 4.29 1.71; H 9.36 3.58 0.93; N 0.26 5.74 1.23; H 0.81 6.37 1.82; H -0.63 5.64 1.73; N 7.72 6.69 0.35; H 8.33 7.28 0.96; H 7.21 6.07 1.05; N 3.12 5.37 1.89; H 2.13 5.14 1.94; H 3.47 5.76 2.77; N 6.61 1.99 1.96; H 7.37 2.05 2.63; H 5.82 2.51 2.34; N 6.15 5.01 1.91; H 5.44 5.60 2.36; H 6.35 4.26 2.58; N 1.73 0.33 0.90; H 1.28 0.76 1.72; H 2.71 0.15 1.10"}}, {"copies": 16, "per_nm²": 15.9, "mean_of_all_copies_eV": {"rev-vdW-DF2": 0.09, "r²SCAN+rVV10": 0.06, "optB88-vdW": 0.05, "RPBE": 0.69}, "in_rev-vdW-DF2": {"copies_by_their_bonds": {"N to 1 Mo and 1 Si": 8, "N to 1 Si": 6, "N to 2 Mo": 1, "N to 1 Mo": 1}, "bonds_to_the_slab_Å": {"N–Mo": "2.10 to 2.37", "N–Si": "1.80 to 1.89"}, "to_the_nearest_other_copy_Å": "2.48 to 2.77", "work_function_eV": 2.56, "largest_move_of_a_slab_atom_Å": 1.14, "the_last_copy_is_bonded": "N to 1 Mo and 1 Si", "the_last_copy's_wavenumbers_cm-1": "388 491 641 725 923 1150 1514 3044 3386", "structure_Å": "N 1.98 2.65 0.77; H 1.27 3.22 1.23; H 2.48 2.14 1.51; N 2.21 8.13 1.80; H 1.31 8.35 2.25; H 2.69 7.45 2.41; N 9.25 8.53 2.06; H 9.25 7.57 2.39; H 9.46 9.19 2.81; N 9.57 1.32 1.97; H 9.11 0.80 2.72; H 9.57 2.31 2.21; N 4.90 0.36 0.40; H 4.42 -0.42 0.85; H 5.41 0.91 1.13; N 4.52 3.36 0.98; H 4.03 3.54 1.87; H 4.91 2.42 1.11; N 6.96 9.72 0.95; H 6.40 10.09 1.73; H 7.48 8.89 1.28; N -0.01 6.06 1.23; H 0.68 6.48 1.86; H -0.01 5.06 1.43; N 2.72 5.08 0.80; H 1.81 5.52 0.56; H 2.53 4.57 1.67; N 4.88 7.84 1.21; H 4.36 8.41 1.88; H 5.87 8.03 1.33; N 8.46 3.75 0.88; H 8.27 4.10 1.82; H 9.44 3.49 0.73; N 7.48 6.64 0.43; H 8.41 6.67 0.92; H 6.78 6.54 1.17; N 3.85 6.11 2.85; H 3.20 5.49 3.35; H 4.40 6.65 3.52; N 6.64 2.03 1.87; H 7.47 1.69 2.36; H 6.43 2.90 2.39; N 6.41 4.78 2.43; H 5.64 5.10 3.03; H 7.22 5.37 2.63; N 1.67 0.19 0.81; H 1.20 0.68 1.59; H 2.62 -0.06 1.09"}}], "denser_layers": "The search stopped once further copies bound over 3.5 eV more weakly than a lone one on PET-MAD. The last rows may lie past any real saturation.", "whether_the_methods_agree_on_further_copies": {"margin_eV": 0.05, "on_each_member's_sign": {"agree": 3, "disagree": 1}, "on_each_pair's_order": {"agree": 6, "disagree": 0}}, "doubts": ["Some of these results are doubtful; see the notes after them."], "notes_on_the_results": {"doubts": ["With 10, 12, 14, 16 in the cell, atoms of the slab move by up to 1.8 Å, which the listed structures don't show. So those energies include a lifting of atoms or a rebuilding of the face, which wasn't searched for itself. They can lie several eV a cell above the lowest, so no further copy's energy is listed between such a row and the next."]}, "run_times": ["a search for a fragment's layers with the learned potential PET-MAD (108 atoms): 4,394 s on 16 vCPUs (Intel Xeon).", "anneals by molecular dynamics, and relaxations with a learned potential, and not DFT, 9 runs (57 to 102 atoms): 93 to 109 s each on one shared H100.", "relaxations with a learned potential, and not DFT, 9 runs (57 to 102 atoms): 1 to 2 s each on one shared H100.", "rev-vdW-DF2 relaxation of a slab in our DFT code, 35 runs (54 to 102 atoms): 20 to 784 s each on 16 vCPUs (AMD EPYC, Intel Xeon).", "rev-vdW-DF2 single point on a slab in our DFT code, with a search for lower electronic states, 11 runs (54 to 102 atoms): 14 to 362 s each on 16 vCPUs (AMD EPYC, Intel Xeon).", "r²SCAN+rVV10 single point on a slab in our DFT code, with a search for lower electronic states, 10 runs (54 to 102 atoms): 81 to 273 s each on 16 vCPUs (AMD EPYC, Intel Xeon).", "optB88-vdW single point on a slab in our DFT code, with a search for lower electronic states, 10 runs (54 to 102 atoms): 19 to 71 s each on 16 vCPUs (AMD EPYC, Intel Xeon).", "RPBE single point on a slab in our DFT code, with a search for lower electronic states, 10 runs (54 to 102 atoms): 16 to 53 s each on 16 vCPUs (AMD EPYC, Intel Xeon).", "rev-vdW-DF2 force constants of an adsorbate by finite differences in our DFT code, 9 runs (57 to 102 atoms): 150 to 624 s each on 16 vCPUs (AMD EPYC, Intel Xeon)."]}